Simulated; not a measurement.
{"formula": "LiRhP", "space_group": "P4/nmm", "property": "electric field gradients and quadrupole couplings", "method": {"name": "r²SCAN", "program": "dft", "known_error": "In our tests on 74 crystals, 83 quadrupole couplings of various elements lay typically 10% from the measured ones, and within 25% four times in five, though small ones can be far off."}, "notes": ["The gradients are for atoms at rest. Vzz is the tensor's principal value of largest size. A coupling is the size of eQVzz/h, for the isotope's tabulated quadrupole moment Q (Stone, IAEA, INDC(NDS)-0833, 2021)."], "caution": "Some of these results are doubtful; see the notes after them.", "values": {"sites": {"Li": {"Vzz_1e21_V_per_m2": -0.09, "asymmetry": 0.0, "Vzz_axis": "along c (towards a neighbouring P)", "isotope": "7Li", "quadrupole_coupling_size_MHz": 0.083, "highest_NQR_line_MHz": 0.042}, "Rh": {"Vzz_1e21_V_per_m2": 2.47, "asymmetry": 0.0}, "P": {"Vzz_1e21_V_per_m2": -4.2, "asymmetry": 0.0}}}, "structure": {"origin_choice": 2, "cell": {"a": 3.907, "c": 5.884}, "sites": [["Li", "2c", 0.25, 0.25, 0.3454], ["Rh", "2a", 0.75, 0.25, 0], ["P", "2c", 0.25, 0.25, 0.7762]], "relaxed_in": "r²SCAN", "starting_structure": "a calculated one, made by putting other elements into a structure from the Materials Project or the Crystallography Open Database and relaxing it with the learned potential PET-OMat"}, "ground_state": {"method": "r²SCAN", "program": "dft", "energy_above_hull_meV_per_atom": 82, "magnetic_order": "none"}, "notes_on_the_results": {"notes": ["At Rh and P, a coarser mesh of k-points may change the gradient by up to a quarter, or by 0.04 × 10²¹ V/m² where it is small.", "The remaining notes are on the crystal's structure and ground state.", "The crystal lies 82 meV per atom above another structure of this formula, one built by analogy with a form of ScCoP, in space group Pnma."]}, "run_times": {"this_property": ["r²SCAN single point with electric field gradients (6 atoms, 4,356 k-points): 10 s on 16 vCPUs (Intel Xeon).", "r²SCAN single point with electric field gradients (6 atoms, 2,016 k-points): 11 s on 4 vCPUs (Intel Xeon).", "Together these used 3.4 vCPU-minutes."]}}